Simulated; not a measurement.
{"formula": "MgPd4Te", "space_group": "Amm2", "property": "plasma frequency and Fermi velocity", "method": {"name": "r²SCAN", "program": "The DFT code and BoltzTraP2 26.3.1", "known_error": "In our tests on 28 metals, its plasma frequencies missed the measured ones by 13% in the median and were mostly too high, most of all in the magnets Fe and FeSn, at 1.7 and 2.6 times the measured."}, "notes": ["BoltzTraP2 interpolated the bands from 345 irreducible k-points. The sums over the Fermi surface are at 300 K, without spin–orbit coupling. The plasma frequency is Drude's, unscreened. All electrons are taken to have one mean free path λ, which isn't calculated. Correlations that make electrons heavier are left out."], "values": {"plasma_frequency_eV": 4.91, "rms_fermi_velocity_1e5_m_per_s": 6.35, "resistivity_times_mean_free_path_1e-16_ohm_m2": 13.6, "lowest_plasma_frequency_eV": 4.11, "highest_plasma_frequency_eV": 5.75, "resistivity_times_mean_free_path_along_best_axis_1e-16_ohm_m2": 10.0, "resistivity_times_mean_free_path_along_worst_axis_1e-16_ohm_m2": 19.7}, "structure": {"cell": {"a": 4.706, "b": 8.64, "c": 4.842}, "sites": [["Mg", "2a", 0, 0, 0], ["Pd", "4d", 0, 0.1646, 0.482], ["Pd", "4e", 0.5, 0.1639, 0.1153], ["Te", "2b", 0.5, 0, 0.5943]], "relaxed_in": "r²SCAN", "starting_structure": "a calculated one from the Alexandria database"}, "ground_state": {"method": "r²SCAN", "program": "dft", "energy_above_hull_meV_per_atom": 85, "magnetic_order": "none"}, "notes_on_the_results": {"notes": ["The plasma frequency is 5.75 eV along a, 4.73 along c and 4.11 along b, with a root mean square of 4.91. On their own k-mesh, these sums have 0.38 states per eV and atom at the Fermi level.", "The resistivity times λ is 10.0 × 10⁻¹⁶ Ω m² along a, 14.2 along c and 19.7 along b, with a harmonic mean of 13.6."]}, "run_times": {"this_property": ["r²SCAN single point with band energies, 2 runs (6 atoms, 448 k-points): 24 s (bands at 138 k-points) and 45 s (bands at 320 k-points) on 4 vCPUs (AMD EPYC).", "r²SCAN single point with band energies (6 atoms, 448 k-points, bands at 345 k-points): 10 s on 16 vCPUs (AMD EPYC).", "BoltzTraP2, band interpolation and Boltzmann transport, 2 runs (6 atoms, 4 bands): 8 s (138 irreducible k-points) and 8 s (345 irreducible k-points) on 4 vCPUs (AMD EPYC).", "Together these used 8.3 vCPU-minutes."]}}